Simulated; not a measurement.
{"formula": "NaCrP2Se6", "space_group": "C2", "property": "magnetic ordering temperature, exchange couplings and magnons", "method": {"name": "r²SCAN+rVV10 fit to collinear orders' energies, with a classical Monte Carlo", "program": "The DFT code and UppASD 6.0.2", "known_error": "On insulators in our tests, it came within a quarter of the measured ordering temperature for 8 of 17, and was mostly too high."}, "notes": ["These values belong to the calculated collinear order, which may well not be the real one, and another order would have others.", "The couplings are from the energies of collinear orders, with the relaxed crystal held. 16 runs were made, in cells of up to 40 atoms. The k-meshes have 12 to 24 points.", "The model leaves out anisotropy, which can hold a collinear order against a small gain.", "The Curie–Weiss temperature is much rougher than an ordering temperature, and can have the wrong sign where couplings compete.", "A coupling's neighbours are the number of such pairs that an atom of its first site has, on average.", "With the same couplings, quantum spins S would have mean-field and Curie–Weiss temperatures (S + 1)/S times as large as these classical ones.", "For Cr, Mn, Fe and Ni, r²SCAN's couplings are about 1.2 to 2.2 times too strong (judging by Alaei et al., arXiv:2504.15764). Classical spins order too low, which partly hides that in the temperature.", "The remaining notes are on the crystal's structure and ground state.", "Without a U, the gap in r²SCAN+rVV10 of a compound with moments on an open d shell can be several times too narrow.", "r²SCAN+rVV10 can choose the wrong magnetic order, or give one to a crystal that really has none."], "caution": "Some of these results are doubtful; see the notes after them.", "structure": {"cell": {"a": 6.388, "b": 11.076, "c": 7.057, "beta": 106.45}, "sites": [["Na", "2a", 0, 0, 0], ["Cr", "2a", 0, 0.6663, 0], ["P", "4c", 0.0509, 0.3336, 0.1622], ["Se", "4c", 0.2085, 0.51, 0.2537], ["Se", "4c", 0.222, 0.6798, 0.7498], ["Se", "4c", 0.248, 0.8099, 0.251]], "relaxed_in": "r²SCAN+rVV10", "starting_structure": "a calculated one, made by putting other elements into a structure from the Materials Project or the Crystallography Open Database and relaxing it with the learned potential PET-OMat"}, "values": {"curie_temperature_K": null, "mean_field_temperature_K": null, "curie_weiss_temperature_K": 67, "model_keeps_the_order": false, "magnon_bandwidth_meV": null, "mean_spins_with_what_they_induce_μB": {"Cr": 3.0}, "chief_couplings": [{"pair": "Cr–Cr", "distance_Å": 6.39, "neighbours": 4, "J_meV": 2.95}, {"pair": "Cr–Cr", "distance_Å": 6.39, "neighbours": 2, "J_meV": 2.88}, {"pair": "Cr–Cr", "distance_Å": 7.06, "neighbours": 2, "J_meV": 0.37}, {"pair": "Cr–Cr", "distance_Å": 8.07, "neighbours": 2, "J_meV": -0.19}, {"pair": "Cr–Cr", "distance_Å": 8.83, "neighbours": 4, "J_meV": -0.11}]}, "ground_state": {"method": "r²SCAN+rVV10", "program": "dft", "energy_above_hull_meV_per_atom": 0, "magnetic_order": "ferromagnetic", "kind_of_order_is_decided_in_this_method": false}, "notes_on_the_results": {"notes": ["They are fitted to E = −Σ J e·e over pairs of unit vectors, so a positive J favours parallel spins. There are 5 couplings, out to 8.8 Å, which take in those of longer bonds. The fit misses the energies by 0.02 meV per spin, where those energies span 12 meV per spin.", "All of one atom's couplings add up to: Cr +17.4 meV.", "Cooled in UppASD, the model ends in another collinear order, 0.10 meV per spin below this order. That gain is 1.1% of the cooled state's energy. In that state the Cr–Cr pairs at 7.06 Å that are parallel in this order have a mean cosine of −1.00, and the Cr–Cr pairs at 8.83 Å that are parallel in this order have a mean cosine of −1.00.", "In a classical Monte Carlo (UppASD) the cooled state orders at 37 K, against 68 K in mean field. Since that state isn't the collinear order that was calculated, neither of its temperatures is given as a value. In one direction its order has next to no stiffness, since its layers or chains are hardly coupled or since couplings cancel, and a lone layer or chain of such spins never quite orders. So the Monte Carlo's figure is only an estimate: the temperature at which the order spreads across the finite sample that was simulated, or across one of its layers. Whether and where the real crystal orders would depend on its anisotropy and on quantum fluctuations, which are left out.", "The remaining notes are on the crystal's structure and ground state.", "The magnetic order is undecided, since the lowest states are too close to rank with confidence.", "The gap depends on the order: in r²SCAN+rVV10 and on the same k-points, another state, with opposed spins and no net moment, has a gap that is 0.12 eV wider."]}, "run_times": {"this_property": ["r²SCAN+rVV10 single point, 16 runs (spin-polarised): from 9 s (20 atoms, 24 k-points) to 39 s (40 atoms, 12 k-points) on 16 vCPUs, summing to 6.6 min.", "UppASD, classical Heisenberg Monte Carlo temperature scan with the model's ground state (1 spin and 7 couplings per cell, supercells of some thousands of spins): 50 s on 16 vCPUs (AMD EPYC).", "Together these used 2.0 vCPU-hours."]}}